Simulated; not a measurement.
{"fragment": "Co(CH3)Cl", "formula": "CoCH3Cl", "face": "CoAl(110)", "about": "Part of a network of reactions for the thermal atomic layer deposition of CoAl on itself. The slab was cut from the crystal at rev-vdW-DF2's lattice (a = 2.839 Å), and is 6.2 Å thick, with its lowest 50% of atoms held and Al and Co outermost. It's the face that NiAl and RhAl have lowest in rev-vdW-DF2, and its surface energy is 5% above that of CoAl's own lowest, (210), at the middle of the film's range of chemical potentials. In rev-vdW-DF2's tests of this slab with Cl, CO and an adatom, a finer k-mesh than the energies' moved an energy of adsorption by up to 0.02 eV (0.8%), a wider cell (where the site was the same) by 0.006 eV (0.3%), and more held layers by 0.04 eV (1.9%), where the percentages are of those energies' mean size. The clean slab has no moment in rev-vdW-DF2, but r²SCAN+rVV10 has a magnetic state that is 41 meV an atom lower, which isn't used.", "method": "Plane-wave PAW DFT. rev-vdW-DF2 made the structures and vibrations, from starts that learned potentials proposed, and r²SCAN+rVV10, optB88-vdW and RPBE are single points on those structures. optB88-vdW is close kin to rev-vdW-DF2, so their agreement shows little, and RPBE has no dispersion, so it binds large fragments too weakly. A star marks what is adsorbed. Each fragment is alone in its cell on a clean face, where a film that grows is crowded and rough. Energies are electronic, with no zero-point energy unless they say so. The slab is Al32Co32, with its lowest 32 atoms held, in a cell of 0.91 nm² by 22.5 Å, with a dipole correction. Its k-mesh is 2×2 shifted for structures and 3×3 shifted for energies, which are extrapolated from a Gaussian smearing of 0.2 eV. Each energy had a search for lower electronic states. rev-vdW-DF2's also tested for a magnet, and the other methods have spin only where it found one. Free molecules and solids were relaxed in rev-vdW-DF2 too, in cells and meshes of their own, and each method has one cutoff for them and the slab. Atoms count as bonded within 1.22 times the sum of their covalent radii plus 0.1 Å, and hollows of different stacking aren't told apart. Wavenumbers are with the slab held still, so by the reduced mass the stretch of a bond to one of its atoms is too low, by up to about half where that atom is much the lighter.", "search": "The learned potential PET-MAD relaxed 112 starts, which were made by docking it at random sites. It then tried 64 changes to the lowest. Another learned potential relaxed 144 more starts. DFT relaxed 4 of the proposed structures.", "known_errors": ["Against 9 binding energies of H, O and small molecules on Ru, Rh and Ir, derived from measurements, the mean absolute error was 0.33 eV (29% of the mean size) in rev-vdW-DF2, 0.49 (43%) in r²SCAN+rVV10, 0.33 (29%) in optB88-vdW and 0.29 (25%) in RPBE. In rev-vdW-DF2, all of them were too strong. RPBE's error is mostly that of NH₃ and two alkanes, which it binds too weakly or not at all. In rev-vdW-DF2, 7 differences between them of over 0.2 eV (0.61 on average) were 25% off, and 100% had the right sign. So rev-vdW-DF2 missed our pass mark (0.2 eV and 25%, with differences under 50% off and 85% right in sign). Trends between faces are barely tested. No measured case had a halogen, a precursor or a large ligand, or was on Mo or a compound.", "In all 26 whole reactions that were checked against tabulated enthalpies (of metal halides, carbonyls and RuO₄), all four methods put the way from the gaseous precursor to the film too far uphill, by a mean 1.6 to 1.9 eV a molecule (47% to 57% of the mean size). Their spread doesn't show this error, and how it's shared among the steps is unknown.", "A random 75 early fragments were searched again, about three times as hard and from another seed. In rev-vdW-DF2 that found a state over 0.1 eV lower (3% of a mean formation energy) in 6 of them, by at most 0.8 eV. The larger ones among them had had about 50 to 65 starts on PET-MAD, where later ones have 112."], "first_starts_that_became_something_else_on_PET-MAD": {"Co(CH3)* + Cl*": 6, "Co(CH2)Cl* + H*": 1, "CoH(CH2)Cl*": 1, "CoCl* + CH3*": 1}, "formation_energy_eV": {"reaction": "Co(solid) + CH4(g) + HCl(g) → Co(CH3)Cl* + H2(g)", "rev-vdW-DF2": 0.11, "r²SCAN+rVV10": 0.21, "optB88-vdW": 0.06, "RPBE": 0.86, "range": "0.80 eV, 258% of their mean size (0.15 eV without RPBE)", "signs": "agree"}, "in_rev-vdW-DF2": {"bonded": "Co to 2 Al and 2 Co; C to 1 Co; Cl to 1 Co", "bonds_to_the_slab_Å": {"Co1–Al(s)": [2.29, 2.29], "Co1–Co(s)": [2.47, 2.58], "C2–Co(s)": [2.07], "Cl6–Co(s)": [2.28]}, "own_bonds_Å": {"Co1–C2": 2.02, "Co1–H3": 1.66, "C2–H3": 1.19, "C2–H4": 1.1, "C2–H5": 1.1, "Co1–Cl6": 2.15}, "bader_charge_e": -1.16, "bader_charges_e": {"Co1": -0.33, "C2": -0.32, "H3": -0.03, "H4": 0.01, "H5": 0.01, "Cl6": -0.51}, "work_function_eV": {"clean": 5.0, "with_it": 4.85}, "d_band_centre_of_the_bonded_atoms_when_clean_eV": -0.72, "moment_of_the_cell_μB": 0.81, "largest_move_of_a_slab_atom_Å": 0.2, "wavenumbers_cm-1": "72 93 116 162 203 205 279 286 334 453 665 840 1239 1338 1536 2112 2941 2997", "poses_and_their_eV_above_it_on_the_structures_mesh": [["Co to 2 Al and 2 Co; C to 1 Co; Cl to 1 Co", 0.0], ["Co to 2 Al and 2 Co; Cl to 1 Co", 0.06], ["Co to 2 Al and 2 Co; C to 1 Co; Cl to 1 Co", 0.13]], "structure_Å": "Co1 0.00 0.00 1.57; C2 1.59 -1.13 2.07; H3 0.86 -0.61 2.85; H4 1.51 -2.17 2.42; H5 2.55 -0.72 2.42; Cl6 -1.67 1.19 2.23; Al(s) -0.94 -1.23 -0.13; Al(s) 0.85 1.29 -0.13; Co(s) 1.56 -1.11 0.00; Co(s) -1.64 1.16 -0.05"}, "notes_on_the_results": {"doubts": ["It has a moment, but r²SCAN+rVV10 would make the whole slab a magnet. So that method ran without spin, and its energy includes rev-vdW-DF2's change with spin, of -0.01 eV."]}, "run_times": ["a search for a fragment's poses with the learned potential PET-MAD (70 atoms): 577 s on 16 vCPUs (AMD EPYC).", "relaxations with a learned potential, and not DFT (70 atoms): 25 s on one shared H100.", "rev-vdW-DF2 relaxation of a slab, 5 runs (64 to 70 atoms): 17 to 288 s each on 16 vCPUs (AMD EPYC).", "rev-vdW-DF2 single point on a slab, with a search for lower electronic states, 5 runs (64 to 70 atoms): 11 to 536 s each on 16 vCPUs (AMD EPYC).", "r²SCAN+rVV10 single point on a slab, with a search for lower electronic states, 2 runs (64 to 70 atoms): 62 to 73 s each on 16 vCPUs (AMD EPYC).", "optB88-vdW single point on a slab, with a search for lower electronic states, 2 runs (64 to 70 atoms): 23 to 1,150 s each on 16 vCPUs (AMD EPYC).", "RPBE single point on a slab, with a search for lower electronic states, 2 runs (64 to 70 atoms): 15 to 1,037 s each on 16 vCPUs (AMD EPYC).", "rev-vdW-DF2 force constants of an adsorbate by finite differences in the DFT code (70 atoms): 848 s on 16 vCPUs (AMD EPYC)."]}